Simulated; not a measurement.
{"formula": "BaRh4B4", "space_group": "P4_2/n", "property": "optical response and colour of a metal", "method": {"name": "r²SCAN", "program": "dft", "known_error": "In our tests on 21 metals, its reflectance near 633 nm missed the measured one by 4 percentage points in the median, but by 19 to 28 in copper, TiN and AuAl₂, and in an earlier test by 38 in VN."}, "notes": ["The spectrum is that of independent particles, without local fields or spin–orbit coupling. The free electrons' damping isn't calculated, but taken as 0.1 eV. The transitions between bands are smeared by 0.1 eV, and their lifetimes, which would smooth peaks and dips, are left out.", "A reflectance is a flat surface's at normal incidence, and the colour is that of its mirror reflection in daylight. They and ε are means over polarisations. The film is free-standing and has that mean ε, and the sunlight is AM1.5G. The sphere is far smaller than the wavelength, and a value for a range is a mean over photon energy.", "The lowest plasmon is taken as the first energy at which ε₁ rises through zero with an ε₂ under 2, or under 5 if that zero is sharp. The strongest peak of energy loss can lie far higher. Over 8 eV ε₁ often grazes zero, so the plasmon can be many eV wide, and another zero could have counted. Its energy hasn't been tested against measurement."], "structure": {"origin_choice": 2, "cell": {"a": 7.745, "c": 3.959}, "sites": [["Ba", "2a", 0.25, 0.25, 0.25], ["Rh", "8g", 0.099, 0.6386, 0.1465], ["B", "8g", 0.0387, 0.9119, 0.1465]], "relaxed_in": "r²SCAN", "starting_structure": "a calculated one from the Alexandria database"}, "values": {"unscreened_plasma_energy_of_free_electrons_eV": 2.96, "least_unscreened_plasma_energy_over_polarisations_eV": 2.02, "polarisation_of_plasmon_and_onset": "along c", "lowest_plasmon_eV": 18.77, "interband_onset_eV": null, "reflectance_percent": {"450 nm": 46, "550 nm": 48, "633 nm": 50, "650 nm": 49}, "permittivity_at_633_nm": {"ε1": 5.9, "ε2": 20}, "interband_ε2": {"0.5 eV": 22, "0.75 eV": 29, "1 eV": 26, "1.25 eV": 22, "1.5 eV": 22, "2 eV": 20, "3 eV": 14, "5 eV": 8.1}, "colour_CIELAB": {"L*": 75, "a*": -1, "b*": 2, "C*": 3}, "sunlight_absorbed_by_an_opaque_piece_percent": 48, "daylight_through_a_10_nm_film_percent": 24, "width_of_hyperbolic_range_eV": 0.0, "absorption_of_a_small_sphere_in_water_um2_per_um3": {"400 to 700 nm": 14, "700 to 1350 nm": 5.0}, "mean_interband_ε2_from_800_to_2500_nm": 24}, "ground_state": {"method": "r²SCAN", "program": "dft", "energy_above_hull_meV_per_atom": 55, "magnetic_order": "none"}, "notes_on_the_results": {"notes": ["The free electrons' plasma energy is 2.96 eV (2.0 across c and 4.2 along c). The plasmon is given for light polarised along c, where the crystal conducts best. That polarisation's ε₁ first rises through zero at 1.81 eV, but with an ε₂ of 15 that is too damped to count as a plasmon. The lowest zero that is sharp, or has little loss, is the plasmon at 18.77 eV.", "For light polarised along c, the ε₂ of the transitions between bands is already over 1 at 0.3 eV, the lowest energy that is looked at, so no onset is given. A clear window, in which it stays under 1 just above the plasmon, is looked for only where the plasmon lies under 5 eV.", "At 633 nm, depending on the polarisation, it reflects 52% across c and 46% along c, a contrast of 6 points.", "The absorption of a small sphere of it in water has no strong, clear peak between 0.5 and 5 eV, but rises to 56 μm² per μm³ by 5 eV. The sphere's plasmon needs ε₁ near −3.5 and a small ε₂.", "From 0.48 eV to 1.80 eV, ε₁ is negative for one polarisation and positive for another, and that is the widest of several such stretches. But to count as hyperbolic it has to be larger in size than ε₂ in both, and no such range is 0.05 eV wide. Within that stretch it comes nearest at 0.57 eV, where ε is 11 + 20i across c and −21 + 40i along c."]}, "run_times": {"this_property": ["r²SCAN single point with independent-particle optics (18 atoms, 252 k-points, 63-point k-mesh for the optics, 217 bands, k·p interpolation between the k-points): 33 s on 16 vCPUs (AMD EPYC)."]}}